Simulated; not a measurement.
{"formula": "RbKAu2Te2", "space_group": "P-3m1", "property": "band gap", "method": {"name": "HSE06, without phonons or spin–orbit coupling, but for the values that name the coupling", "program": "dft", "known_error": "In our tests HSE06 closed several narrow gaps, of up to 0.3 eV, and an optical one of 0.75 eV. A zero can also be false where the real crystal has a lower symmetry."}, "notes": ["The calculation keeps the crystal's symmetry, so it could miss a gap that needs orbitals or charges to order, or atoms to pair."], "caution": "The crystal's structure or ground state is in some doubt; see the notes after the results.", "values": {"band_gap_eV": 0.0, "band_gap_with_spin_orbit_eV": 0.0}, "structure": {"cell": {"a": 4.702, "c": 9.881}, "sites": [["Rb", "1a", 0, 0, 0], ["K", "1b", 0, 0, 0.5], ["Au", "2d", "1/3", "2/3", 0.2609], ["Te", "2d", "1/3", "2/3", 0.7411]], "relaxed_in": "r²SCAN+rVV10", "starting_structure": "a calculated one from the Alexandria database"}, "ground_state": {"method": "r²SCAN+rVV10", "program": "dft", "energy_above_hull_meV_per_atom": 2, "band_gap_eV": 0.0, "band_gap_with_spin_orbit_eV": 0.0, "magnetic_order": "none"}, "notes_on_the_results": {"notes": ["The bands touch, cross or nearly do, so any gap is under 0.05 eV.", "The band edges aren't followed once the gap has closed, so how far the bands overlap or have crossed is unknown.", "When HSE06 is made self-consistent with spin–orbit coupling, any gap is still under 0.05 eV.", "The remaining notes are on the crystal's structure and ground state.", "The ground state's bands, in r²SCAN+rVV10, touch or overlap only slightly, and that functional can close a real gap."]}, "run_times": {"this_property": ["HSE06 single point with band energies (6 atoms, 108 k-points, bands at 2 k-points): 20 s on 16 vCPUs (AMD EPYC).", "HSE06+SOC single point with band energies, 2 runs (6 atoms, 108 k-points): 2.8 min (bands at 2 k-points) and 3.2 min (bands at 8 k-points) on 16 vCPUs (AMD EPYC).", "Together these used 1.7 vCPU-hours."]}}